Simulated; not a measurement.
{"formula": "La3NbO4Se2F2", "space_group": "Pnma", "property": "Bader charges", "method": {"name": "r²SCAN, with Bader's analysis of the density", "program": "our DFT code", "known_error": "In our tests on over 100 crystals, our DFT code's and VASP's mean charges of an element differed by 0.01 e in the median, and by about 0.3 e at most, in perchlorates, where our DFT code's match a calculation with all the electrons."}, "notes": ["Sites are numbered by element in the order of the structure's list, and are given only where an element's atoms differ by 0.05 e or more.", "A Bader charge is not an oxidation state: in a salt it's usually smaller, and in an alloy it also counts how the atoms share the space.", "Our own script averages the atoms' charges, and gives any maximum of the density on a bond between two like atoms of a non-metal or metalloid to those atoms.", "The remaining notes are on the crystal's structure and ground state.", "The gap in r²SCAN is typically 20 to 30% too narrow, by our tests."], "values": {"mean_charges_e": {"La": 2.13, "Nb": 2.77, "O": -1.26, "Se": -1.24, "F": -0.82}, "charges_of_unlike_sites_e": {"La1": 2.23, "La2": 2.13, "La3": 2.04, "O1": -1.26, "O2": -1.31, "O3": -1.18, "O4": -1.3}, "mean_basin_volumes_Å3": {"La": 18.6, "Nb": 9.6, "O": 13.5, "Se": 31.4, "F": 12.1}}, "structure": {"cell": {"a": 11.357, "b": 4.006, "c": 18.173}, "sites": [["La", "4c", 0.004, 0.25, 0.1067], ["La", "4c", 0.0656, 0.25, 0.6987], ["La", "4c", 0.2938, 0.25, 0.9679], ["Nb", "4c", 0.1938, 0.25, 0.3046], ["O", "4c", 0.0547, 0.25, 0.2458], ["O", "4c", 0.282, 0.25, 0.3999], ["O", "4c", 0.3153, 0.25, 0.2398], ["O", "4c", 0.3277, 0.25, 0.8203], ["Se", "4c", 0.007, 0.25, 0.42], ["Se", "4c", 0.2851, 0.25, 0.5915], ["F", "4c", 0.0618, 0.25, 0.8314], ["F", "4c", 0.0692, 0.25, 0.9732]], "relaxed_in": "r²SCAN", "starting_structure": "a calculated one from the Materials Project"}, "ground_state": {"method": "r²SCAN", "program": "our DFT code", "energy_above_hull_meV_per_atom": 0, "magnetic_order": "none"}, "run_times": {"this_property": ["Our DFT code, r²SCAN single point with Bader charges (48 atoms, 48 k-points): 45 s on 16 vCPUs (AMD EPYC)."]}}